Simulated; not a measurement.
{"formula": "Y3Cu7Zn2", "space_group": "R-3m", "property": "Bader charges", "method": {"name": "r²SCAN, with Bader's analysis of the density", "program": "our DFT code", "known_error": "In our tests on over 100 crystals, our DFT code's and VASP's mean charges of an element differed by 0.01 e in the median, and by about 0.3 e at most, in perchlorates, where our DFT code's match a calculation with all the electrons."}, "notes": ["Sites are numbered by element in the order of the structure's list, and are given only where an element's atoms differ by 0.05 e or more.", "A Bader charge is not an oxidation state: in a salt it's usually smaller, and in an alloy it also counts how the atoms share the space.", "Our own script averages the atoms' charges, and gives any maximum of the density on a bond between two like atoms of a non-metal or metalloid to those atoms.", "Electrons between the atoms, as in an electride, count as an atom's unless the density has a maximum there."], "values": {"mean_charges_e": {"Y": 1.57, "Cu": -0.62, "Zn": -0.2}, "charges_of_unlike_sites_e": {"Y1": 1.65, "Y2": 1.54, "Cu1": -0.7, "Cu2": -0.61}, "mean_basin_volumes_Å3": {"Y": 15.7, "Cu": 16.4, "Zn": 15.0}}, "structure": {"cell": {"a": 5.188, "c": 24.682}, "sites": [["Y", "3a", 0, 0, 0], ["Y", "6c", 0, 0, 0.1418], ["Cu", "3b", 0, 0, 0.5], ["Cu", "18h", 0.1661, 0.8339, 0.4158], ["Zn", "6c", 0, 0, 0.3323]], "relaxed_in": "r²SCAN", "starting_structure": "a calculated one from the Alexandria database"}, "ground_state": {"method": "r²SCAN", "program": "our DFT code", "energy_above_hull_meV_per_atom": 39, "magnetic_order": "none"}, "run_times": {"this_property": ["Our DFT code, r²SCAN single point with Bader charges (12 atoms, 500 k-points): 63 s on 4 vCPUs (Intel Xeon)."]}}